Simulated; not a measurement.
{"formula": "La3Au2Al7", "space_group": "R-3m", "property": "Bader charges", "method": {"name": "r²SCAN, with Bader's analysis of the density", "program": "our DFT code", "known_error": "In our tests on over 100 crystals, our DFT code's and VASP's mean charges of an element differed by 0.01 e in the median, and by about 0.3 e at most, in perchlorates, where our DFT code's match a calculation with all the electrons."}, "notes": ["Sites are numbered by element in the order of the structure's list, and are given only where an element's atoms differ by 0.05 e or more.", "A Bader charge is not an oxidation state: in a salt it's usually smaller, and in an alloy it also counts how the atoms share the space.", "Our own script averages the atoms' charges, and gives any maximum of the density on a bond between two like atoms of a non-metal or metalloid to those atoms.", "Electrons between the atoms, as in an electride, count as an atom's unless the density has a maximum there.", "The values leave out spin–orbit coupling."], "structure": {"cell": {"a": 5.708, "c": 26.826}, "sites": [["La", "3a", 0, 0, 0], ["La", "6c", 0, 0, 0.1433], ["Au", "6c", 0, 0, 0.3369], ["Al", "3b", 0, 0, 0.5], ["Al", "18h", 0.1622, 0.8378, 0.2534]], "relaxed_in": "r²SCAN", "starting_structure": "a calculated one from the Alexandria database"}, "values": {"mean_charges_e": {"La": 1.24, "Au": -2.2, "Al": 0.1}, "charges_of_unlike_sites_e": {"La1": 1.5, "La2": 1.11, "Al1": -0.4, "Al2": 0.18}, "mean_basin_volumes_Å3": {"La": 23.1, "Au": 28.8, "Al": 17.9}}, "ground_state": {"method": "r²SCAN", "program": "our DFT code", "energy_above_hull_meV_per_atom": 47, "magnetic_order": "none"}, "run_times": {"this_property": ["Our DFT code, r²SCAN single point with Bader charges (12 atoms, 392 k-points): 32 s on 4 vCPUs (AMD EPYC)."]}}